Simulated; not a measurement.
{"property": "core-level binding energies and their shifts (XPS)", "surface": "bare Mo(110)", "species": "What this step leaves on the surface.", "step": "Further dissociation, on bare Mo(110): first TiCl₄ dissociates at its bond to Cl; and in this step the fragment gives Cl to the face", "equation": "TiCl₃* → TiCl₂* + Cl*", "notation": "A star marks what is bound to the surface.", "molecules": ["TiCl₄, titanium tetrachloride"], "structure_from": "r²SCAN+rVV10 in our DFT code relaxed it, after a search with a learned potential. Nothing here shows that the step occurs, and the product may have lower forms.", "series": ["Core levels after a step on several surfaces: first TiCl₄ dissociates at its bond to Cl; and in this step the fragment gives Cl to the face, changing the surface", "Core levels after a step on bare Mo(110): first TiL₄ dissociates at its bond to L; and in this step the fragment gives L to the face, changing the ligand L", "Core levels after a step on bare Mo(110): TiCl₄ loses one Cl after another, the first as it arrives from the gas, changing the number of ligands already lost"], "slab": "The slab was cut from the bulk crystal, with 4 atomic layers. The lowest 2 are held at the bulk's places. Here its cell has 64 Mo, Ti and 4 Cl in all, on 1.12 nm², which makes 0.89 of the added species per nm².", "definition": "A binding energy is the energy that takes one electron out of that atom's core shell, with the other electrons relaxed and the nuclei held, as in the main line of an X-ray photoelectron spectrum (XPS). It counts from the Fermi level. For a shift from a gas, the clean face's work function is added. A shift is this line less the other, so that a positive one is a higher binding energy. Its initial-state part is the change in the depth of the shell's Kohn–Sham level without a hole, and its final-state part is the rest, which is negative where the hole is better screened. Satellites, multiplets and vibrations are left out.", "method": "Plane-wave PAW DFT in VASP 6.6.1, in r²SCAN, RPBE and PBEsol, all on that one structure, with a cutoff of 450 eV, real-space projectors, Gaussian smearing of 0.15 eV, a Γ-centred 3×3 mesh, and the Coulomb kernel cut off across the vacuum. The PAW files are Mo_sv, Ti_sv and Cl_GW. Each energy is the difference of two self-consistent total energies, with and without the hole (ΔSCF). The hole is spherical and has no spin, and the rest of the core is frozen. The runs have no spin. The electron goes to the Fermi level. Our own classical correction, for a charge and its mirror image with the calculated dipole, takes out the repulsion of the hole's periodic images. Charges are Bader's, from critic2, and count the hole's own. They're only a rough guide to a shift, since a hole makes its atom's basin swell, and the border between two atoms of one element moves easily. So a species' gain of Bader electrons overstates what the hole draws from the slab, most of all where its atom is bonded to the surface. A bond here is a distance within about 0.4 Å of the sum of two covalent radii.", "scale": "The calculation gives only differences, so each functional is made to match one measured line of each element, which no shift depends on: Ti 2p3/2 at 453.8 eV from the Fermi level in titanium (as given by the X-Ray Data Booklet); Cl 2p3/2 at 207.39 eV in HCl gas (as given by Beach, 1985); Mo 3d5/2 at 227.9 eV from the Fermi level in molybdenum (as given by the X-Ray Data Booklet).", "known_errors": "Our lab check was on faces of metals, clean and with atoms or small molecules. r²SCAN missed 19 measured shifts of the substrate's own top atoms by 0.07 eV on average, or 20% of their mean size (RPBE by 0.06 eV and PBEsol by 0.06 eV), and by 0.1 at most, and had the right sign in 15 of the 15 of 0.2 eV or more. It missed 34 binding energies by 0.20 eV on average, or 0.05% (RPBE by 0.26 eV and PBEsol by 0.27 eV), and by 0.7 at most. In a change of those from one species or surface to another it missed by 0.29 eV, or 23% of the changes' mean size. That met our own marks. It had no case like this one, with such a species on this sort of substrate, so these values' errors may be larger. A transition metal's own line in a compound is less sure: r²SCAN missed 6 measured shifts of Ti, Cr, Fe and Co between gases by 0.45 eV on average, or 18% (HSE06 by 0.30 eV). The scale of Ti is set in a metallic crystal, and carries over to other materials less well. On such scales r²SCAN's binding energies of gases were off from measurements by -0.1 to +0.1 eV for Sn, -1.2 to -0.3 eV for Ti, -1.1 to -0.3 eV for Cr, +0.3 to +0.4 eV for Fe and +0.2 to +0.9 eV for Co (at most 0.3%), and no other element was tested. A distance between such a line and another element's has that error too, and shifts between like compounds should be surer. On the molecules by which we chose the PAW files, r²SCAN's shifts differed on average from those of all-electron PySCF, whose whole core relaxes, by 0.09 eV for Ti (3%; 3 molecules; 0.10 eV in the final-state part alone), 0.09 eV for Cl (3%; 7 molecules; 0.03 eV in the final-state part alone) and 0.17 eV for Mo (3%; 4 molecules; 0.04 eV in the final-state part alone). In tests on Al, Cu or Ru, a line moved by 0.02 eV on average and 0.07 at most with the holes twice as far apart, at the same coverage (6 holes, in PBEsol); by 0.01 eV on average and 0.02 at most with a finer k-mesh (6 holes, in PBEsol); by 0.04 eV on average and 0.14 at most with a cutoff of 600 eV and exact projectors (6 holes, in r²SCAN). At the top of a tall species the holes' distance moved one by 0.11 eV. No thicker slab of a metal was tested. No shift of a surface species from a free molecule was checked against measurements, and such a one also has the error of the face's vacuum level. The lines are for this coverage, and include the field of the species in the other cells. In three PBEsol tests outside metals, a quarter of the coverage moved a line by 0.14 to 0.37 eV, or 14 to 27% of the species' change to the vacuum level. A line also depends on its structure: bonds 0.02 Å shorter moved one molecule's Hf 4f by 0.22 eV.", "substrate": {"about": "Its own lines are of a hole in a supercell of 64 atoms of the bulk crystal, at the slab's calculated lattice. The scales' crystals have lattices of their own, so even a pure metal's line can differ a little from the one that sets its scale.", "binding_energy_eV": {"Mo 3d5/2": {"r²SCAN": 227.9, "RPBE": 227.9, "PBEsol": 227.9}}, "clean_face's_work_function_eV": {"r²SCAN": 4.63, "RPBE": 4.45, "PBEsol": 4.74}, "work_function_with_the_species_in_r²SCAN_eV": 4.4}, "lines": [{"line": "Ti 2p3/2", "atom": "Ti1", "which_is": "Ti in Cl2Ti, bonded to 2 Cl, and to 4 Mo of the surface", "atoms_like_it_with_itself": 1, "bond_lengths_ang": {"Cl": [2.34, 2.34], "surface Mo": [2.6, 2.63, 2.9, 2.92]}, "height_over_the_clean_face's_outermost_heavy_atom_ang": 2.1, "doubt": "So cases with and without spin compare poorly.", "binding_energy_eV": {"RPBE": 453.98, "PBEsol": 453.98}, "shifts": [{"from": "free TiCl4's Ti bonded to 4 Cl", "eV": {"RPBE": -6.17, "PBEsol": -5.83}, "initial-state_part_in_r²SCAN_eV": -2.75, "final-state_part_in_r²SCAN_eV": -3.61}], "in_r²SCAN": {"bader_charge_without_and_with_the_hole_e": [1.22, 0.83], "species'_gain_of_bader_electrons_with_the_hole": 1.32, "correction_for_the_hole's_images_already_included_eV": 0.0}}, {"line": "Cl 2p3/2", "atom": "Cl2", "which_is": "Cl, bonded to 3 Mo of the surface", "atoms_like_it_with_itself": 2, "bond_lengths_ang": {"surface Mo": [2.51, 2.58, 2.58]}, "height_over_the_clean_face's_outermost_heavy_atom_ang": 2.0, "binding_energy_eV": {"r²SCAN": 199.35, "RPBE": 199.38, "PBEsol": 199.42}, "shifts": [{"from": "free TiCl4's Cl bonded to Ti", "eV": {"r²SCAN": -2.04, "RPBE": -2.08, "PBEsol": -1.87}, "initial-state_part_in_r²SCAN_eV": 0.6, "final-state_part_in_r²SCAN_eV": -2.64}], "in_r²SCAN": {"bader_charge_without_and_with_the_hole_e": [-0.65, -0.11], "species'_gain_of_bader_electrons_with_the_hole": 0.52, "correction_for_the_hole's_images_already_included_eV": -0.01}}, {"line": "Cl 2p3/2", "atom": "Cl3", "which_is": "Cl in Cl2Ti, bonded to Ti, and to Mo of the surface", "atoms_like_it_with_itself": 2, "bond_lengths_ang": {"Ti": [2.34], "surface Mo": [2.57]}, "height_over_the_clean_face's_outermost_heavy_atom_ang": 2.7, "binding_energy_eV": {"r²SCAN": 198.88, "RPBE": 198.91, "PBEsol": 198.92}, "shifts": [{"from": "free TiCl4's Cl bonded to Ti", "eV": {"r²SCAN": -2.51, "RPBE": -2.55, "PBEsol": -2.37}, "initial-state_part_in_r²SCAN_eV": -0.16, "final-state_part_in_r²SCAN_eV": -2.35}], "in_r²SCAN": {"bader_charge_without_and_with_the_hole_e": [-0.68, -0.08], "species'_gain_of_bader_electrons_with_the_hole": 0.64, "correction_for_the_hole's_images_already_included_eV": -0.02}}, {"line": "Mo 3d5/2", "atom": "Mo4", "which_is": "surface Mo bonded to 10 Mo, and to Cl and Ti of the species", "atoms_like_it_with_itself": 2, "bond_lengths_ang": {"Mo": "2.69 to 3.18", "species Cl": [2.57], "species Ti": [2.9]}, "height_over_the_clean_face's_outermost_heavy_atom_ang": 0.1, "binding_energy_eV": {"r²SCAN": 227.83, "RPBE": 227.81, "PBEsol": 227.82}, "shifts": [{"from": "the substrate's own line", "eV": {"r²SCAN": -0.07, "RPBE": -0.09, "PBEsol": -0.08}, "initial-state_part_in_r²SCAN_eV": 0.05, "final-state_part_in_r²SCAN_eV": -0.12}], "in_r²SCAN": {"bader_charge_without_and_with_the_hole_e": [0.16, -0.29], "correction_for_the_hole's_images_already_included_eV": 0.0}}, {"line": "Mo 3d5/2", "atom": "Mo5", "which_is": "surface Mo bonded to 10 Mo, and to Cl of the species", "atoms_like_it_with_itself": 6, "bond_lengths_ang": {"Mo": "2.66 to 3.16", "species Cl": [2.58]}, "height_over_the_clean_face's_outermost_heavy_atom_ang": 0.0, "binding_energy_eV": {"r²SCAN": 227.71, "RPBE": 227.7, "PBEsol": 227.71}, "shifts": [{"from": "the substrate's own line", "eV": {"r²SCAN": -0.18, "RPBE": -0.19, "PBEsol": -0.18}, "initial-state_part_in_r²SCAN_eV": -0.03, "final-state_part_in_r²SCAN_eV": -0.15}], "in_r²SCAN": {"bader_charge_without_and_with_the_hole_e": [0.12, -0.3], "correction_for_the_hole's_images_already_included_eV": 0.0}}, {"line": "Mo 3d5/2", "atom": "Mo6", "which_is": "surface Mo bonded to 10 Mo, and to Ti of the species", "atoms_like_it_with_itself": 2, "bond_lengths_ang": {"Mo": "2.64 to 3.17", "species Ti": [2.6]}, "height_over_the_clean_face's_outermost_heavy_atom_ang": 0.0, "binding_energy_eV": {"r²SCAN": 227.47, "RPBE": 227.48, "PBEsol": 227.48}, "shifts": [{"from": "the substrate's own line", "eV": {"r²SCAN": -0.43, "RPBE": -0.42, "PBEsol": -0.42}, "initial-state_part_in_r²SCAN_eV": -0.41, "final-state_part_in_r²SCAN_eV": -0.02}], "in_r²SCAN": {"bader_charge_without_and_with_the_hole_e": [-0.2, -0.66], "correction_for_the_hole's_images_already_included_eV": 0.0}}], "agreement_of_the_functionals": {"shifts_whose_sign_they_agree_on": 5, "shifts_whose_sign_they_disagree_on": 0, "other_shifts_within_0.1_eV_of_zero_in_one_or_more": 1, "their_mean_span": "0.16 eV, or 8% of the shifts' mean size"}, "clean_face's_top_atoms'_binding_energies_in_r²SCAN_eV": ["Mo bonded to 10 Mo, 0.0 Å deep: 227.71", "Mo bonded to 14 Mo, 2.1 Å deep: 228.03"], "structure": {"about": "In Å, with z along the outward normal. The atoms with lines are numbered, and the rest of the species and the slab's nearest atoms follow.", "cell_ang": [[10.891, 0.0, 0.0], [-3.63, 10.268, 0.0], [0.0, 0.0, 20.0]], "atoms": ["Ti1 0.00 0.00 0.00", "Cl2 -5.80 2.14 -0.10", "Cl3 1.83 -1.30 0.66", "Mo4 1.76 -1.30 -1.91", "Mo5 -7.29 1.27 -2.01", "Mo6 0.89 1.28 -2.08", "Cl -1.85 1.27 0.65", "Cl -4.01 -3.00 -0.11", "Mo -2.68 -3.95 -2.01", "Mo -4.51 1.18 -2.02", "Mo -1.83 1.25 -1.91", "Mo -5.50 -3.86 -2.00", "Mo -5.51 3.85 -2.01", "Mo -3.71 -1.29 -2.03", "Mo -0.93 -1.32 -2.08", "Mo 1.80 2.55 -4.20", "Mo -6.38 2.53 -4.17", "Mo -0.04 -0.03 -4.21", "Mo 4.44 -1.29 -2.07", "Mo -8.22 -0.03 -4.21", "Mo -0.05 3.83 -2.03", "Mo 2.71 -3.88 -2.05", "Mo -8.28 3.84 -2.08", "Mo 0.87 -2.60 -4.19", "Mo -0.94 2.54 -4.19", "Mo -5.48 -0.03 -4.17", "Mo -0.03 -3.88 -2.05", "Mo 3.59 -2.60 -4.17"]}, "run_times": ["the ground state of a slab in VASP, in PBEsol and then RPBE and then r²SCAN (69 atoms): 1,808 s on 16 vCPUs (AMD EPYC).", "a core hole of a slab in VASP, in PBEsol and then RPBE and then r²SCAN, 6 runs (69 atoms): 1,687 to 3,242 s each on 16 vCPUs (AMD EPYC, Intel Xeon)."]}